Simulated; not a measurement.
{"formula": "CoMoF6", "space_group": "R-3", "property": "magnetic ordering temperature, exchange couplings and magnons", "method": {"name": "r²SCAN+U (U = 2.3 eV on Co and 2.7 eV on Mo) fit to collinear orders' energies, with a classical Monte Carlo", "program": "The DFT code and UppASD 6.0.2", "known_error": "On oxides and fluorides with a U it was mostly too low, and came within a quarter of the measured ordering temperature for 7 of 9 in our first test but only 1 of 11 in a second, where it gave 0.1 to 2 times the measured one, and it was far too high for a ferromagnetic iodide."}, "notes": ["These values belong to the calculated collinear order, which may well not be the real one, and another order would have others.", "The couplings are from the energies of collinear orders, with the relaxed crystal held. 15 runs were made, in cells of up to 32 atoms. The k-meshes have 24 to 98 points.", "In a ferrimagnet the Curie–Weiss temperature describes only the susceptibility far above the transition, and says little about the transition itself.", "The Curie–Weiss temperature is much rougher than an ordering temperature, and can have the wrong sign where couplings compete.", "A coupling's neighbours are the number of such pairs that an atom of its first site has, on average.", "With a U the couplings and magnons may still be too strong. Classical spins order too low, which can hide that in the temperature.", "The remaining notes are on the crystal's structure and ground state.", "The gap in r²SCAN+U may be too narrow, but a U on Mo or W can also open a gap in a crystal that is really a metal.", "r²SCAN+U can choose the wrong magnetic order, or give one to a crystal that really has none."], "caution": "The crystal's structure or ground state is in some doubt; see the notes after the results.", "structure": {"cell": {"a": 5.131, "c": 14.027}, "sites": [["Co", "3a", 0, 0, 0], ["Mo", "3b", 0, 0, 0.5], ["F", "18f", 0.0103, 0.3758, 0.2501]], "relaxed_in": "r²SCAN+U (U = 2.3 eV on Co and 2.7 eV on Mo)", "starting_structure": "a guess, made by putting other elements into another crystal's structure, and relaxing or resizing it with learned potentials"}, "values": {"curie_temperature_K": 61, "mean_field_temperature_K": 84, "curie_weiss_temperature_K": -78, "model_keeps_the_order": true, "magnon_bandwidth_meV": 22, "spin_wave_stiffness_meV_Å2": 202, "exchange_stiffness_pJ_per_m": 0.76, "mean_spins_with_what_they_induce_μB": {"Co": 3.0, "Mo": 2.0}, "chief_couplings": [{"pair": "Co–Mo", "distance_Å": 3.77, "neighbours": 6, "spins": "opposed", "J_meV": -3.63}, {"pair": "Co–Co", "distance_Å": 5.54, "neighbours": 6, "spins": "parallel", "J_meV": -0.05}, {"pair": "Mo–Mo", "distance_Å": 5.54, "neighbours": 6, "spins": "parallel", "J_meV": 0.04}]}, "ground_state": {"method": "r²SCAN+U", "program": "dft", "energy_above_hull_meV_per_atom": 0, "magnetic_order": "ferrimagnetic", "kind_of_order_is_decided_in_this_method": false}, "notes_on_the_results": {"notes": ["They are fitted to E = −Σ J e·e over pairs of unit vectors, so a positive J favours parallel spins. There are 7 couplings, out to 7.0 Å, which take in those of longer bonds. Of the couplings, 4 are too small to tell from none, and taken as none. The fit misses the energies by 0.05 meV per spin, where those energies span 22 meV per spin.", "All of one atom's couplings add up to: Co +21.5, Mo +22.0 meV. In such a sum each counts as positive where it favours this order. In the model, parallel spins lie 22 meV per spin above this order, with the structure held.", "In the model this order is stable against every small turn, so no spiral, canting or other order lies lower.", "The magnons are from linear spin-wave theory without anisotropy. Their stiffness is the geometric mean of three principal values that run from 190 to 230 meV Å².", "With the same couplings, quantum spins that all had one S would have mean-field and Curie–Weiss temperatures (S + 1)/S times as large as these classical ones. But the model's moments differ in size, and if the real spins do too, no such factor holds.", "The remaining notes are on the crystal's structure and ground state.", "The magnetic order is undecided, since a last start reached a state below the one that is given, and no other orders were tried there.", "Relaxed from bonds that are long and short in turn from ion to ion, which the starting structure's symmetry forbids, the crystal reaches a state with opposed spins that lies 6.7 meV per Co or Mo atom below the state that is given, with a gap of about 1.7 eV. That shifts atoms by up to 0.05 Å, and the gain includes any tilts or other moves that come with it. So it would distort, and the values are the undistorted crystal's."]}, "run_times": {"this_property": ["r²SCAN+U single point, 5 runs (spin-polarised): from 9 s (8 atoms, 98 k-points) to 15 s (16 atoms, 49 k-points) on 4 vCPUs (AMD EPYC), summing to 56 s.", "r²SCAN+U single point, 10 runs (spin-polarised): from 8 s (16 atoms, 48 k-points) to 18 s (32 atoms, 24 k-points) on 16 vCPUs (AMD EPYC), summing to 2.4 min.", "UppASD, classical Heisenberg Monte Carlo temperature scan with the model's ground state and spin waves (2 spins and 12 couplings per cell, supercells of some thousands of spins): 19 s on 16 vCPUs (AMD EPYC).", "Together these used 47 vCPU-minutes."]}}